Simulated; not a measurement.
{"formula": "Hf3Fe8Sn", "space_group": "R3m", "property": "plasma frequency and Fermi velocity", "method": {"name": "r²SCAN", "program": "The DFT code and BoltzTraP2 26.3.1", "known_error": "In our tests on 28 metals, its plasma frequencies missed the measured ones by 13% in the median and were mostly too high, most of all in the magnets Fe and FeSn, at 1.7 and 2.6 times the measured."}, "notes": ["BoltzTraP2 interpolated the bands from 826 irreducible k-points. The sums over the Fermi surface are at 300 K, without spin–orbit coupling. The plasma frequency is Drude's, unscreened. All electrons are taken to have one mean free path λ, which isn't calculated. Correlations that make electrons heavier are left out.", "These are the figures of the magnetic order that is given, and can change much with that order.", "The remaining notes are on the crystal's structure and ground state.", "r²SCAN can give a metal moments that are too large, or that the real one lacks, and can choose the wrong order."], "values": {"plasma_frequency_eV": 2.28, "rms_fermi_velocity_1e5_m_per_s": 2.9, "resistivity_times_mean_free_path_1e-16_ohm_m2": 29.8, "lowest_plasma_frequency_eV": 2.27, "highest_plasma_frequency_eV": 2.3, "resistivity_times_mean_free_path_along_best_axis_1e-16_ohm_m2": 28.9, "resistivity_times_mean_free_path_along_worst_axis_1e-16_ohm_m2": 30.2, "spin_polarisation_of_current_percent": 28}, "structure": {"cell": {"a": 4.968, "c": 24.328}, "sites": [["Hf", "3a", 0, 0, 0], ["Hf", "3a", 0, 0, 0.1257], ["Hf", "3a", 0, 0, 0.502], ["Fe", "3a", 0, 0, 0.3132], ["Fe", "3a", 0, 0, 0.813], ["Fe", "9b", 0.166, 0.834, 0.3971], ["Fe", "9b", 0.1676, 0.8324, 0.8956], ["Sn", "3a", 0, 0, 0.6268]], "relaxed_in": "r²SCAN", "starting_structure": "a calculated one from the Alexandria database"}, "ground_state": {"method": "r²SCAN", "program": "dft", "energy_above_hull_meV_per_atom": 0, "magnetic_order": "ferrimagnetic"}, "notes_on_the_results": {"notes": ["The plasma frequency is 2.27 eV in the ab plane and 2.30 along c, with a root mean square of 2.28.", "The resistivity times λ is 30.2 × 10⁻¹⁶ Ω m² in the ab plane and 28.9 along c, with a harmonic mean of 29.8.", "The mean plasma frequency is 1.83 eV for the majority spin and 1.36 eV for the minority spin, which add in squares. In these sums the two spins have 0.17 and 0.17 states per eV and atom, with root-mean-square velocities of 3.26 and 2.46 × 10⁵ m/s. With one relaxation time, the current's spin polarisation is 28%, in favour of the majority spin."]}, "run_times": {"this_property": ["r²SCAN single point with band energies, 8 runs (12 atoms, 512 k-points, spin-polarised): from 32 s (bands at 58 k-points) to 89 s (bands at 320 k-points) on 16 vCPUs (AMD EPYC), summing to 9.8 min.", "BoltzTraP2, band interpolation and Boltzmann transport, 4 runs (12 atoms, 14 bands): from 6 s (58 irreducible k-points) to 12 s (826 irreducible k-points) on 4 vCPUs (AMD EPYC), summing to 34 s.", "Together these used 2.6 vCPU-hours."]}}